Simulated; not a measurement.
{"formula": "BaLa2ZnO5", "space_group": "I4/mcm", "property": "point defect", "of": {"defect": "interstitial H"}, "method": {"name": "r²SCAN supercell at one k-point, searched from several starting structures in PBEsol, relaxed in VASP, given its energies by single points in our DFT code, corrected for its size, and set against HSE06's band edges", "program": "VASP 6.6.1 for the supercells' structures, with our DFT code for their energies, our DFT code for the band edges and the permittivity, and pydefect 0.10.1 for the correction", "known_error": "Hydrogen's levels were 0.07 eV from measured ones on average in eight semiconductors, though in wide gaps it came out deep where a shallow state is also seen; formation energies were 0.5 eV off for Schottky and Frenkel pairs, nearly all in halides, and a like calculation of neutral oxygen vacancies was 0.8 eV off. All those tests but the oxygen vacancies' had VASP's energies for the supercells, and not our DFT code's. The cells weren't relaxed again in our DFT code, which would usually change the energies only slightly."}, "notes": ["Charges from +1 to −1 were calculated, in a supercell of 72 atoms whose images lie 9.8 Å apart. There, at one mean-value k-point, away from Γ, VASP relaxed twelve defect structures with PBEsol, and then, with r²SCAN, the best at each charge that the defect held. A relaxation stops, often at its first step in the second functional, once it is predicted to gain under 4 meV more in the first or 8 meV in the second, and that gain is counted. One that runs out of steps may have up to 50 meV left. The size correction (after Kumagai and Oba) uses a static permittivity of 25 to 34 by axis.", "Only its likeliest places were calculated, so a lower one may have been missed. Only the nearest neighbours are listed, so longer bonds may be left out. HSE06 often makes so wide a gap too narrow, by a few tenths of an eV or, in the widest, by over 2 eV, so levels may lie further from one edge or both than is given, and one just inside the true gap may be missed. The edges' error also passes into the formation energies of charged states, and of those with a shallow or localised carrier.", "The remaining notes are on the crystal's structure and ground state.", "The gap in r²SCAN is typically 20 to 30% too narrow, by our tests."], "caution": "Some of these results are doubtful; see the notes after them.", "structure": {"cell": {"a": 6.905, "c": 11.588}, "sites": [["Ba", "4a", 0, 0, 0.25], ["La", "8h", 0.1747, 0.6747, 0], ["Zn", "4b", 0, 0.5, 0.25], ["O", "4c", 0, 0, 0], ["O", "16l", 0.1452, 0.6452, 0.3661]], "relaxed_in": "r²SCAN", "starting_structure": "a measured one from the Crystallography Open Database"}, "values": {"host_band_gap_eV": 4.65, "stable_charges": [1, -1], "transition_levels": [{"charges": "+1/-1", "above_valence_band_eV": 3.32, "below_conduction_band_eV": 1.34}], "formation_energy_with_fermi_level_at_valence_band_top_eV": {"+1": -1.57, "-1": 5.06}, "formation_energy_with_fermi_level_in_mid_gap_eV": 0.76, "growth_for_these_energies": {"favours_the_defect": "most", "chemical_potentials_from_elements_at_0_K_eV": {"H": -0.71}, "in_equilibrium_with": ["H₂ gas at 1000 K and 1 bar"]}}, "ground_state": {"method": "r²SCAN", "program": "our DFT code", "energy_above_hull_meV_per_atom": 0, "magnetic_order": "none"}, "notes_on_the_results": {"notes": ["Aligned by the mean electrostatic potential, HSE06's valence-band top lies 0.75 eV below r²SCAN's, and its conduction-band bottom 0.29 eV above r²SCAN's, whose gap is 3.61 eV with the supercell's settings. Unless it is said below, a deep level stays put while those edges move, so its depth changes by that edge's shift.", "The formation energies and levels are from single points in our DFT code with r²SCAN, at the same k-point, on the structures that VASP relaxed: the perfect cell's and the defect's at charges of +1, 0 and −1, and also as the trapped electron distorts it. The elements' energies are our DFT code's too, as the chemical potentials are. The structures, the spins and the orbitals that decide which states count are VASP's. So are r²SCAN's own gap and band edges above.", "The level (+1/−1) takes more than one electron at once (negative U), and there the charge 0 lies 1.06 eV higher with its electron self-trapped (and its self-interaction taken out).", "At a charge of +1, it has 1 O at 1.03 Å. At a charge of −1, it has 1 Zn at 1.68 Å and 1 La at 2.22 Å.", "Much of the conduction-band bottom lies on La, whose 4f levels r²SCAN misplaces, so the defect's levels are less sure than usual.", "These further numbers aren't settled. The distortion that traps the electron costs 0.54 eV, so that its light would peak at 3.84 eV.", "With the Fermi level at the valence-band top, the formation energy is 2.80 eV at a charge of 0. By these runs that charge is never stable.", "H₂ is taken as no richer than at 1000 K and 1 bar, and all else is at 0 K. Steam and hydrogen's other gaseous compounds are counted only as solids at 0 K, so in a crystal that hydrogen reduces easily the true formation energy is higher. With the Fermi level less than 1.57 eV above the valence-band top its energy is below zero, so it would form until it had pushed the Fermi level back."]}, "run_times": {"this_property": ["Our DFT code, r²SCAN single point, 6 runs: from 10 s (18 atoms, 32 k-points) to 73 s (73 atoms, 1 k-point, spin-polarised) on 4 vCPUs, summing to 4.5 min.", "Our DFT code, HSE06 single point with band energies (18 atoms, 16 k-points, bands at 1 k-point): 37 s on 16 vCPUs (AMD EPYC).", "Our DFT code, r²SCAN single point with band energies, 2 runs (18 atoms, 75 k-points): 11 s (bands at 4 k-points) and 25 s (bands at 14 k-points) on 4 vCPUs.", "Our DFT code, r²SCAN DFPT Γ-point phonons, permittivity and Born charges with their ground state (18 atoms, 32 k-points, further k-points of its own for the field's response): 23 s on 16 vCPUs (AMD EPYC).", "pydefect, finite-size charge corrections, 19 runs: 2 to 7 s each on 4 vCPUs, summing to 54 s.", "Its runs, timed or not, include those on the perfect crystal, and any on an element, but not those behind its hull of competing phases."]}}